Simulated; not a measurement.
{"formula": "Ta2NbV", "space_group": "P4/mmm", "property": "Bader charges", "method": {"name": "r²SCAN, with Bader's analysis of the density", "program": "our DFT code", "known_error": "In our tests on over 100 crystals, our DFT code's and VASP's mean charges of an element differed by 0.01 e in the median, and by about 0.3 e at most, in perchlorates, where our DFT code's match a calculation with all the electrons."}, "notes": ["A Bader charge is not an oxidation state: in a salt it's usually smaller, and in an alloy it also counts how the atoms share the space.", "Our own script averages the atoms' charges, and gives any maximum of the density on a bond between two like atoms of a non-metal or metalloid to those atoms.", "Electrons between the atoms, as in an electride, count as an atom's unless the density has a maximum there.", "The values leave out spin–orbit coupling.", "The remaining notes are on the crystal's structure and ground state.", "r²SCAN can give a metal moments that are too large, or that the real one lacks, and can choose the wrong order."], "structure": {"cell": {"a": 3.268, "c": 6.411}, "sites": [["Ta", "2g", 0, 0, 0.2595], ["Nb", "1c", 0.5, 0.5, 0], ["V", "1d", 0.5, 0.5, 0.5]], "relaxed_in": "r²SCAN", "starting_structure": "a calculated one from the Alexandria database"}, "values": {"mean_charges_e": {"Ta": -0.17, "Nb": 0.06, "V": 0.27}, "mean_basin_volumes_Å3": {"Ta": 19.1, "Nb": 17.1, "V": 13.2}}, "ground_state": {"method": "r²SCAN", "program": "our DFT code", "energy_above_hull_meV_per_atom": 63, "magnetic_order": "antiferromagnetic"}, "run_times": {"this_property": ["Our DFT code, r²SCAN single point with Bader charges (8 atoms, 800 k-points, spin-polarised): 91 s on 4 vCPUs (Intel Xeon)."]}}